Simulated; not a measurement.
{"formula": "UPd5Al2", "space_group": "I4/mmm", "property": "plasma frequency and Fermi velocity", "method": {"name": "r²SCAN", "program": "The DFT code and BoltzTraP2 26.3.1", "known_error": "In our tests on 28 metals, its plasma frequencies missed the measured ones by 13% in the median and were mostly too high, most of all in the magnets Fe and FeSn, at 1.7 and 2.6 times the measured."}, "notes": ["BoltzTraP2 interpolated the bands from 1066 irreducible k-points. The sums over the Fermi surface are at 300 K, without spin–orbit coupling. The plasma frequency is Drude's, unscreened. All electrons are taken to have one mean free path λ, which isn't calculated. Correlations that make electrons heavier are left out.", "In reality an actinide's 5f bands are much changed by spin–orbit coupling and by correlation, which are left out, so these figures are only a rough guide wherever those bands reach the Fermi level.", "These are the figures of the magnetic order that is given, and can change much with that order.", "The remaining notes are on the crystal's structure and ground state.", "A partly filled 5f shell has several states in r²SCAN, and a calculation can end in one that is up to 0.1 eV per atom above the lowest, with another gap and another ranking of the magnetic orders. In our tests, r²SCAN's volumes for metals with moments on uranium ran from 4% too small to 7% too large.", "DFT can miss strong correlation in the 5f bands of uranium, so the real states at the Fermi level may be quite different.", "r²SCAN can give a metal moments that are too large, or that the real one lacks, and can choose the wrong order."], "caution": "The crystal's structure or ground state is in some doubt; see the notes after the results.", "structure": {"cell": {"a": 4.159, "c": 14.902}, "sites": [["U", "2a", 0, 0, 0], ["Pd", "2b", 0, 0, 0.5], ["Pd", "8g", 0, 0.5, 0.1457], ["Al", "4e", 0, 0, 0.2537]], "relaxed_in": "r²SCAN", "starting_structure": "a calculated one from the Materials Project"}, "values": {"plasma_frequency_eV": 3.38, "rms_fermi_velocity_1e5_m_per_s": 3.28, "resistivity_times_mean_free_path_1e-16_ohm_m2": 19.3, "lowest_plasma_frequency_eV": 2.6, "highest_plasma_frequency_eV": 3.72, "resistivity_times_mean_free_path_along_best_axis_1e-16_ohm_m2": 15.5, "resistivity_times_mean_free_path_along_worst_axis_1e-16_ohm_m2": 38.4, "spin_polarisation_of_current_percent": -36}, "ground_state": {"method": "r²SCAN", "program": "dft", "energy_above_hull_meV_per_atom": 2, "magnetic_order": "ferromagnetic", "kind_of_order_is_decided_in_this_method": false}, "notes_on_the_results": {"notes": ["The plasma frequency is 3.72 eV in the ab plane and 2.60 along c, with a root mean square of 3.38.", "The resistivity times λ is 15.5 × 10⁻¹⁶ Ω m² in the ab plane and 38.4 along c, with a harmonic mean of 19.3.", "The mean plasma frequency is 1.92 eV for the majority spin and 2.79 eV for the minority spin, which add in squares. In these sums the two spins have 0.55 and 0.11 states per eV and atom, with root-mean-square velocities of 2.03 and 6.68 × 10⁵ m/s. With one relaxation time, the current's spin polarisation is 36%, in favour of the minority spin.", "The remaining notes are on the crystal's structure and ground state.", "The ground state's moments on uranium are the spins alone, without the orbital moments that spin–orbit coupling brings. The real moments on uranium, and their order, may be quite different, and in many such metals they vanish.", "The magnetic order is undecided, since the lowest states are too close to rank with confidence."]}, "run_times": {"this_property": ["r²SCAN single point with band energies, 8 runs (8 atoms, 784 k-points, spin-polarised): from 36 s (bands at 161 k-points) to 58 s (bands at 320 k-points) on 16 vCPUs (AMD EPYC), summing to 6.4 min.", "BoltzTraP2, band interpolation and Boltzmann transport, 4 runs (8 atoms, 11 bands): from 17 s (65 irreducible k-points) to 23 s (387 irreducible k-points) on 4 vCPUs (AMD EPYC), summing to 83 s.", "Together these used 1.8 vCPU-hours."]}}